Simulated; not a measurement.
{"formula": "SrBiO(AsO4)", "space_group": "P-1", "property": "spin–orbit splittings at the band edges", "method": {"name": "r²SCAN with spin–orbit coupling", "program": "dft", "known_error": "In our tests on 11 semiconductors with no atom heavier than tellurium, r²SCAN's split-off energies were typically 5% under the measured ones (in Carrier and Wei, arXiv:cond-mat/0403409), while its gaps are usually too narrow, and its spin splittings have had only one test against measurement (Sakano et al., arXiv:1205.3005)."}, "notes": ["The bands, and so the gap, were made self-consistent with spin–orbit coupling, with no atom moved.", "The crystal has an inversion, which with time reversal keeps every level twofold, so no band's spins are split.", "Coordinates of k are in the reciprocal axes of the conventional cell.", "The remaining notes are on the crystal's structure and ground state.", "With spin–orbit coupling a gap in r²SCAN is usually too narrow, so it needn't be nearer the real one than the gap without."], "structure": {"cell": {"a": 5.859, "b": 7.063, "c": 7.11, "alpha": 105.67, "beta": 110.55, "gamma": 100.45}, "sites": [["Sr", "2i", 0.1816, 0.115, 0.3287], ["Bi", "2i", 0.4087, 0.7448, 0.9646], ["As", "2i", 0.1802, 0.656, 0.3672], ["O", "2i", 0.0433, 0.226, 0.6315], ["O", "2i", 0.0533, 0.4061, 0.2003], ["O", "2i", 0.2602, 0.9941, 0.969], ["O", "2i", 0.3716, 0.6666, 0.6154], ["O", "2i", 0.3885, 0.8006, 0.3034]], "relaxed_in": "r²SCAN", "starting_structure": "a guess, made by putting other elements into another crystal's structure, and relaxing or resizing it with learned potentials"}, "values": {"r²SCAN_gap_without_the_coupling_eV": 3.86, "r²SCAN_gap_with_the_coupling_eV": 3.56, "valence_top_at": "zone-boundary point k = (0.5, 0, −0.5)", "conduction_bottom_at": "zone-boundary point k = (0.5, 0, −0.5)", "valence_spin_splitting_meV": 0, "valence_spin_splitting_coefficient_α_eV_Å": 0, "conduction_spin_splitting_meV": 0, "conduction_spin_splitting_coefficient_α_eV_Å": 0}, "ground_state": {"method": "r²SCAN", "program": "dft", "energy_above_hull_meV_per_atom": 0, "magnetic_order": "none"}, "notes_on_the_results": {"notes": ["Without the coupling, neither edge is a threefold level that lies clear of the other bands, so no split-off energy is given.", "The remaining notes are on the crystal's structure and ground state.", "Without spin–orbit coupling, a wide gap in r²SCAN of an oxide of Bi is typically within about 10% of the measured edge of absorption."]}, "run_times": {"this_property": ["r²SCAN+SOC single point with band energies (16 atoms, 36 k-points, with a search for the band edges over many further k-points): 15 s on 16 vCPUs (AMD EPYC)."]}}